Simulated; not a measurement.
{"formula": "KSbSeS", "space_group": "C2", "property": "electric field gradients and quadrupole couplings", "method": {"name": "r²SCAN+rVV10", "program": "dft", "known_error": "In our tests on 74 crystals, 83 quadrupole couplings of various elements lay typically 10% from the measured ones, and within 25% four times in five, though small ones can be far off."}, "notes": ["The gradients are for atoms at rest. Vzz is the tensor's principal value of largest size. A coupling is the size of eQVzz/h, for the isotope's tabulated quadrupole moment Q (Stone, IAEA, INDC(NDS)-0833, 2021). A site's number counts its element's sites in the structure's order.", "Spin–orbit coupling is left out, which can move the gradients at and beside Sb. In our tests it moved some heavy elements' by next to nothing, and Bi's in Bi₂Se₃ by over half.", "The remaining notes are on the crystal's structure and ground state.", "The gap in r²SCAN+rVV10 is typically 20 to 30% too narrow, by our tests."], "caution": "Some of these results are doubtful; see the notes after them.", "structure": {"cell": {"a": 8.91, "b": 9.153, "c": 7.033, "beta": 121.6}, "sites": [["K", "2a", 0, 0, 0], ["K", "2b", 0, 0.2868, 0.5], ["Sb", "2a", 0, 0.5503, 0], ["Sb", "2b", 0, 0.7369, 0.5], ["Se", "4c", 0.217, 0.5617, 0.4787], ["S", "4c", 0.198, 0.7175, 0.9645]], "relaxed_in": "r²SCAN+rVV10", "starting_structure": "a calculated one from the Open Quantum Materials Database"}, "values": {"sites": {"K1": {"Vzz_1e21_V_per_m2": 1.0, "asymmetry": 0.44, "isotope": "39K", "quadrupole_coupling_size_MHz": 1.46, "highest_NQR_line_MHz": 0.751}, "K2": {"Vzz_1e21_V_per_m2": 1.94, "asymmetry": 0.21, "isotope": "39K", "quadrupole_coupling_size_MHz": 2.83, "highest_NQR_line_MHz": 1.42}, "Sb1": {"Vzz_1e21_V_per_m2": -23.6, "asymmetry": 0.61, "Vzz_axis": "along b", "isotope": "121Sb", "quadrupole_coupling_size_MHz": 310, "highest_NQR_line_MHz": 87.4}, "Sb2": {"Vzz_1e21_V_per_m2": -22.8, "asymmetry": 0.9, "Vzz_axis": "along b", "isotope": "121Sb", "quadrupole_coupling_size_MHz": 299, "highest_NQR_line_MHz": 80.3}, "Se": {"Vzz_1e21_V_per_m2": 28.5, "asymmetry": 0.83}, "S": {"Vzz_1e21_V_per_m2": 12.0, "asymmetry": 0.88, "isotope": "33S", "quadrupole_coupling_size_MHz": 20.2, "highest_NQR_line_MHz": 11.3}}}, "ground_state": {"method": "r²SCAN+rVV10", "program": "dft", "energy_above_hull_meV_per_atom": 10, "magnetic_order": "none"}, "notes_on_the_results": {"notes": ["By Löwdin's projections, Sb1's p orbital along the axis of Vzz holds 0.99 electrons, and the two across it 0.76 each on average; Sb2's p orbital along the axis of Vzz holds 1.00 electrons, and the two across it 0.77 each on average. These counts move charge from anions to cations, so they compare only between sites with like neighbours, and to about 0.03 electron. In our tests such counts followed large changes of a gradient, but not always those of about 10%.", "Where the asymmetry is near 1, Vzz's sign and axis say little."]}, "run_times": {"this_property": ["r²SCAN+rVV10 single point with electric field gradients (8 atoms, 168 k-points): 41 s on 4 vCPUs (Intel Xeon).", "r²SCAN+rVV10 single point (8 atoms, 168 k-points): 57 s on 4 vCPUs (Intel Xeon).", "Together these used 6.5 vCPU-minutes."]}}